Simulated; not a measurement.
{"formula": "YPO4", "space_group": "I4_1/amd", "property": "point defect", "of": {"defect": "C on O's site"}, "method": {"name": "r²SCAN supercell at one k-point, searched from several starting structures in PBEsol, relaxed in VASP, given its energies by single points in our DFT code, corrected for its size, and set against HSE06's band edges", "program": "VASP 6.6.1 for the supercells' structures, with our DFT code for their energies, our DFT code for the band edges and the permittivity, and pydefect 0.10.1 for the correction", "known_error": "Twenty-four acceptors' levels were 0.26 eV from measured ones on average, and mostly too deep; formation energies were 0.5 eV off for Schottky and Frenkel pairs, nearly all in halides, and a like calculation of neutral oxygen vacancies was 0.8 eV off. All those tests but the oxygen vacancies' had VASP's energies for the supercells, and not our DFT code's. The cells weren't relaxed again in our DFT code, which would usually change the energies only slightly. A capture's relaxation and emission peak are more sensitive to that."}, "notes": ["Charges from +4 to −2 were calculated, in a supercell of 72 atoms whose images lie 9.8 Å apart. There, at one mean-value k-point, away from Γ, VASP relaxed 23 defect structures with PBEsol, and then, with r²SCAN, the best at each charge that the defect held. A relaxation stops, often at its first step in the second functional, once it is predicted to gain under 4 meV more in the first or 8 meV in the second, and that gain is counted. One that runs out of steps may have up to 50 meV left. The size correction (after Kumagai and Oba) uses a static permittivity of 8.2 to 9.3 by axis.", "The remaining notes are on the crystal's structure and ground state.", "The gap in r²SCAN is typically 20 to 30% too narrow, by our tests."], "caution": "The crystal's structure or ground state is in some doubt; see the notes after the results.", "structure": {"origin_choice": 2, "cell": {"a": 6.904, "c": 6.026}, "sites": [["Y", "4a", 0, 0.75, 0.125], ["P", "4b", 0, 0.25, 0.375], ["O", "16h", 0, 0.0754, 0.2157]], "relaxed_in": "r²SCAN", "starting_structure": "a measured one from the Crystallography Open Database"}, "values": {"host_band_gap_eV": 7.82, "stable_charges": [4, 2, 0, -1, -2], "further_charges_may_be_stable": true, "transition_levels": [{"charges": "+4/+2", "above_valence_band_eV": 1.21, "below_conduction_band_eV": 6.61}, {"charges": "+2/0", "above_valence_band_eV": 2.06, "below_conduction_band_eV": 5.76}, {"charges": "0/-1", "above_valence_band_eV": 4.13, "below_conduction_band_eV": 3.69}, {"charges": "-1/-2", "above_valence_band_eV": 5.2, "below_conduction_band_eV": 2.62}], "formation_energy_with_fermi_level_at_valence_band_top_eV": {"+4": null, "+3": -0.44, "+2": 0.29, "+1": 2.72, "0": 4.42, "-1": 8.55, "-2": 13.75}, "formation_energy_with_fermi_level_in_mid_gap_eV": 4.42, "growth_for_these_energies": {"favours_the_defect": "most", "chemical_potentials_from_elements_at_0_K_eV": {"C": 0.0, "O": -4.01}, "in_equilibrium_with": ["elemental C", "solid YP from the Materials Project"]}, "unpaired_electrons": {"+4": 0, "+2": 0, "0": 2, "-1": 1, "-2": 0}}, "ground_state": {"method": "r²SCAN", "program": "our DFT code", "energy_above_hull_meV_per_atom": 0, "magnetic_order": "none"}, "notes_on_the_results": {"notes": ["Aligned by the mean electrostatic potential, HSE06's valence-band top lies 0.83 eV below r²SCAN's, and its conduction-band bottom 0.38 eV above r²SCAN's, whose gap is 6.61 eV with the supercell's settings. Unless it is said below, a deep level stays put while those edges move, so its depth changes by that edge's shift.", "The formation energies and levels are from single points in our DFT code with r²SCAN, at the same k-point, on the structures that VASP relaxed: the perfect cell's and the defect's at charges of +4, +3, +2, +1, 0, −1 and −2. The elements' energies are our DFT code's too, as the chemical potentials are. The structures, the spins, the orbitals that decide which states count and the relaxation that follows a capture are VASP's. So are r²SCAN's own gap and band edges above, and the energy by which the perfect crystal traps a carrier, which therefore compares only roughly with the energies here.", "The level (+4/+2) takes more than one electron at once (negative U), and there the charge +3 lies 0.48 eV higher. The level (+2/0) takes more than one electron at once (negative U), and there the charge +1 lies 0.36 eV higher.", "At a charge of −2, it has 1 P at 1.60 Å and 2 Y at 2.18 to 2.26 Å, where O had 1 P at 1.54 Å and 2 Y at 2.31 to 2.38 Å. At a charge of −1, with one unpaired electron and 74% of the atoms' spin on one C, it has 1 P at 1.65 Å and 2 Y at 2.28 to 2.39 Å, where O had 1 P at 1.54 Å and 2 Y at 2.31 to 2.38 Å. At a charge of 0, with two unpaired electrons and 69% of the atoms' spin on one C, it has 1 P at 1.71 Å and 2 Y at 2.37 to 2.52 Å, where O had 1 P at 1.54 Å and 2 Y at 2.31 to 2.38 Å. At a charge of +2, it has 2 O at 1.55 Å, 1 P at 1.84 Å and 1 Y at 2.33 Å, where O had 1 P at 1.54 Å and 1 Y at 2.31 Å, and lies 0.9 Å off the site, and 2 O atoms have moved 0.8 Å towards the defect's site. At a charge of +4, it has 2 O at 1.37 Å, where O had 1 P at 1.54 Å and 1 Y at 2.31 Å (of which 1 Y is now 2.99 Å away and 1 P is now 3.31 Å away), and lies 1.9 Å off the site, and one P atom has moved 1.0 Å away from the defect's site.", "Where this defect's charge is +4, an atom has left its site, or a carrier lies some way off, so the defect has no clear centre. The size correction's point charge is then put at whichever of several places, among the defect's parts, makes the correction largest. One point charge describes so extended a defect only roughly, so that energy and its levels are less sure.", "O₂ is taken as no richer than at 1000 K and 1 bar, and all else is at 0 K. With the Fermi level near enough to the valence-band top, or less than 0.95 eV below the conduction-band bottom, its energy may be below zero, and if so it would form until it had pushed the Fermi level back.", "The size correction reaches 3.5 eV, so the energy at a charge of +4 and +3 is less sure. No charge more positive than +4 was calculated, though it may reach one, so a level may be missing, and the formation energy too high. Each charge's spin was chosen at a k-point that splits degenerate levels, and in PBEsol unless another came close there, so a higher one may be the true one. Only the nearest neighbours are listed, so longer bonds may be left out. HSE06 often makes so wide a gap too narrow, by a few tenths of an eV or, in the widest, by over 2 eV, so levels may lie further from one edge or both than is given, and one just inside the true gap may be missed. The edges' error also passes into the formation energies of charged states, and of those with a shallow or localised carrier.", "At one or more charges, the potentials at the distant atoms, on which the correction for the supercell's size is aligned, disagree among themselves. So that correction is unusually uncertain there, and the values that it's likeliest to spoil aren't given.", "With two or more holes, this defect may have a lower structure than the search found, since the atoms around it can then bond or move in more ways than were tried. So the values that this is likeliest to change aren't given, and the others are for the structures that were found.", "The remaining notes are on the crystal's structure and ground state.", "Learned potentials relaxed some other structures of this formula and put them higher, and DFT didn't calculate them, so one may still be lower."]}, "run_times": {"this_property": ["Our DFT code, r²SCAN single point, 9 runs: from 6 s (12 atoms, 4×4×4 k-mesh) to 98 s (72 atoms, 1 k-point, spin-polarised, charged cell) on 4 vCPUs, summing to 7.3 min.", "Our DFT code, HSE06 single point with band energies (12 atoms, 32 k-points, bands at 3 k-points): 19 s on 16 vCPUs (AMD EPYC).", "Our DFT code, r²SCAN single point with band energies (12 atoms, 5×5×5 k-mesh, bands at 4 k-points): 7 s on 4 vCPUs (AMD EPYC).", "Our DFT code, r²SCAN DFPT Γ-point phonons, permittivity and Born charges with their ground state (12 atoms, 4×4×4 k-mesh, further k-points of its own for the field's response): 24 s on 16 vCPUs (Intel Xeon).", "pydefect, finite-size charge corrections, 25 runs: 2 to 3 s each on 4 vCPUs (AMD EPYC), summing to 58 s.", "Its runs, timed or not, include those on the perfect crystal, and any on an element, but not those behind its hull of competing phases."]}}